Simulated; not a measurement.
{"material": "amorphous Mg₀.₆B₀.₄O₁.₂ on GaN", "family": "amorphous insulators on GaN and silicon carbide", "design": {"channel": "GaN", "host": "Mg", "guest": "B", "share": 0.4, "nitrogen": 0}, "what": "one periodic stack of amorphous Mg₀.₆B₀.₄O₁.₂ and GaN(0001), with two interfaces", "formula": "Ga120Mg39B26H18N120O87", "method": "Quenched from the melt with the learned potential PET-MAD, and partly relaxed in r²SCAN with the channel's inner planes held. The barriers use this stack's line-up, HSE06 edges for the channel, and dielectric-dependent PBE0 edges for the vibrating glass. The channel is two mirrored halves, whose backs are capped with hydrogen and face each other across a gap.", "check_against_measurements": {"summary": "Barriers for holes were compared with 18 photoemission values from three groups, mostly of simple oxides on GaN. A change of insulator within one group's values was 0.63 eV off, against 1.03 eV for predicting no change, but among the metal oxides alone it was hardly better than predicting no change. Barriers for electrons failed the same check (1.6 eV off, no better than no change), and oxynitrides, the interface's own dipole and the other properties are unchecked.", "properties": {"barrier for holes": {"bar": "missed, with an error in a change of 0.63 eV, where 0.5 was allowed and predicting no change gives 1.03", "least_change_taken_as_resolved": "0.65 eV"}}, "failed": {"barrier for electrons": "an error in a change of 1.63 eV, against a bar of 0.50 and 1.60 for predicting no change"}}, "known_limit": "Against 12 measured cases on GaN and SiC, ten of this method's conduction edges were within about 0.8 eV, as often high as low. MgO's was about 3 eV too low, and that of an oxide of Al and Ti 1.5 eV too high. So a change in the barrier for electrons between insulators was no better than predicting none.", "caveats": ["By our own rule, a cell is partly crystallised if its cations' strongest Bragg peak is over half a perfect crystal's. Glassy ones have 0.15 to 0.4 of it, and some lie between.", "The hybrid's gaps of these glasses can miss those of real films by about 2 eV either way. Silica's is 9.9 eV against a measured 8.9 (Afanas'ev and Stesmans, 2000), and MgO's barriers on GaN are 2.3 eV for holes and 0.1 for electrons, against a measured 1.2 and 2.8 (Supardan and colleagues, 2019)."], "why_null": "On GaN, this method put the conduction edge about 3 eV too low for MgO, and 1.5 eV too high for an oxide of Al and Ti, so it gives no barrier for electrons for insulators like those.", "against_photoemission": "This very pair wasn't compared. In the check's MgO on GaN, the insulator's conduction edge over the channel's valence edge is 2.91 eV below one group's measured value, and the barrier for holes is 1.12 eV above one group's measured value. This design may miss by another amount.", "quench_ps": 13.8, "partly_crystallised": false, "strongest_bragg_peak_of_the_cations": 0.156, "barriers_ev": {"electrons": null, "holes": 1.372}, "r2scan_gap_at_one_k_point_ev": 1.489, "largest_force_left_ev_angstrom": 0.07, "structure_from_learned_potential": {"lattice_angstrom": [[9.567, 5.524, 0.0], [-9.567, 5.524, 0.0], [0.0, 0.0, 47.131]], "sites_fractional": [["Ga", 0.0005, 0.4993, 0.5958], ["Ga", 0.1692, 0.8307, 0.5977], ["Ga", 0.9994, 0.0139, 0.5941], ["Ga", 0.1728, 0.3374, 0.59], ["Ga", 0.3381, 0.6683, 0.5961], ["Ga", 0.3337, 0.164, 0.5937], ["Ga", 0.5013, 0.5057, 0.5951], ["Ga", 0.665, 0.84, 0.598], ["Ga", 0.4959, 0.0045, 0.5956], ["Ga", 0.6682, 0.3373, 0.5924], ["Ga", 0.8339, 0.6693, 0.5953], ["Ga", 0.8242, 0.1697, 0.5945], ["N", 0.1676, 0.6653, 0.5826], ["N", 0.3291, 0.9957, 0.5808], ["N", 0.1699, 0.1674, 0.5801], ["N", 0.3371, 0.5052, 0.58], ["N", 0.5008, 0.8396, 0.5827], ["N", 0.499, 0.3358, 0.5819], ["N", 0.6693, 0.6751, 0.5823], ["N", 0.8294, 0.0042, 0.5822], ["N", 0.6598, 0.1676, 0.5799], ["N", 0.8373, 0.5044, 0.5813], ["N", 0.0025, 0.8414, 0.5845], ["N", 0.9978, 0.3312, 0.5817], ["Ga", 0.1672, 0.6668, 0.5409], ["Ga", 0.3329, 0.9986, 0.54], ["Ga", 0.1672, 0.1658, 0.539], ["Ga", 0.335, 0.502, 0.5392], ["Ga", 0.5004, 0.8344, 0.5409], ["Ga", 0.4995, 0.3338, 0.5401], ["Ga", 0.6672, 0.6685, 0.5408], ["Ga", 0.8317, 0.9997, 0.5404], ["Ga", 0.665, 0.1659, 0.5393], ["Ga", 0.8345, 0.501, 0.5399], ["Ga", 0.0012, 0.8345, 0.5412], ["Ga", 0.9986, 0.3331, 0.5399], ["N", 0.0, 0.5, 0.5266], ["N", 0.1667, 0.8333, 0.5266], ["N", 0.0, 0.0, 0.5266], ["N", 0.1667, 0.3333, 0.5266], ["N", 0.3333, 0.6667, 0.5266], ["N", 0.3333, 0.1667, 0.5266], ["N", 0.5, 0.5, 0.5266], ["N", 0.6667, 0.8333, 0.5266], ["N", 0.5, 0.0, 0.5266], ["N", 0.6667, 0.3333, 0.5266], ["N", 0.8333, 0.6667, 0.5266], ["N", 0.8333, 0.1667, 0.5266], ["Ga", 0.0, 0.5, 0.4851], ["Ga", 0.1667, 0.8333, 0.4851], ["Ga", 0.0, 0.0, 0.4851], ["Ga", 0.1667, 0.3333, 0.4851], ["Ga", 0.3333, 0.6667, 0.4851], ["Ga", 0.3333, 0.1667, 0.4851], ["Ga", 0.5, 0.5, 0.4851], ["Ga", 0.6667, 0.8333, 0.4851], ["Ga", 0.5, 0.0, 0.4851], ["Ga", 0.6667, 0.3333, 0.4851], ["Ga", 0.8333, 0.6667, 0.4851], ["Ga", 0.8333, 0.1667, 0.4851], ["N", 0.1667, 0.6667, 0.4715], ["N", 0.3333, 1.0, 0.4715], ["N", 0.1667, 0.1667, 0.4715], ["N", 0.3333, 0.5, 0.4715], ["N", 0.5, 0.8333, 0.4715], ["N", 0.5, 0.3333, 0.4715], ["N", 0.6667, 0.6667, 0.4715], ["N", 0.8333, 1.0, 0.4715], ["N", 0.6667, 0.1667, 0.4715], ["N", 0.8333, 0.5, 0.4715], ["N", 0.0, 0.8333, 0.4715], ["N", 1.0, 0.3333, 0.4715], ["Ga", 0.1667, 0.6667, 0.43], ["Ga", 0.3333, 1.0, 0.43], ["Ga", 0.1667, 0.1667, 0.43], ["Ga", 0.3333, 0.5, 0.43], ["Ga", 0.5, 0.8333, 0.43], ["Ga", 0.5, 0.3333, 0.43], ["Ga", 0.6667, 0.6667, 0.43], ["Ga", 0.8333, 1.0, 0.43], ["Ga", 0.6667, 0.1667, 0.43], ["Ga", 0.8333, 0.5, 0.43], ["Ga", 0.0, 0.8333, 0.43], ["Ga", 1.0, 0.3333, 0.43], ["N", 0.0, 0.5, 0.4164], ["N", 0.1667, 0.8333, 0.4164], ["N", 0.0, 0.0, 0.4164], ["N", 0.1667, 0.3333, 0.4164], ["N", 0.3333, 0.6667, 0.4164], ["N", 0.3333, 0.1667, 0.4164], ["N", 0.5, 0.5, 0.4164], ["N", 0.6667, 0.8333, 0.4164], ["N", 0.5, 0.0, 0.4164], ["N", 0.6667, 0.3333, 0.4164], ["N", 0.8333, 0.6667, 0.4164], ["N", 0.8333, 0.1667, 0.4164], ["Ga", 0.0, 0.5, 0.3749], ["Ga", 0.1667, 0.8333, 0.3749], ["Ga", 0.0, 0.0, 0.3749], ["Ga", 0.1667, 0.3333, 0.3749], ["Ga", 0.3333, 0.6667, 0.3749], ["Ga", 0.3333, 0.1667, 0.3749], ["Ga", 0.5, 0.5, 0.3749], ["Ga", 0.6667, 0.8333, 0.3749], ["Ga", 0.5, 0.0, 0.3749], ["Ga", 0.6667, 0.3333, 0.3749], ["Ga", 0.8333, 0.6667, 0.3749], ["Ga", 0.8333, 0.1667, 0.3749], ["N", 0.1667, 0.6667, 0.3613], ["N", 0.3333, 1.0, 0.3613], ["N", 0.1667, 0.1667, 0.3613], ["N", 0.3333, 0.5, 0.3613], ["N", 0.5, 0.8333, 0.3613], ["N", 0.5, 0.3333, 0.3613], ["N", 0.6667, 0.6667, 0.3613], ["N", 0.8333, 1.0, 0.3613], ["N", 0.6667, 0.1667, 0.3613], ["N", 0.8333, 0.5, 0.3613], ["N", 0.0, 0.8333, 0.3613], ["N", 1.0, 0.3333, 0.3613], ["H", 0.3333, 1.0, 0.3397], ["H", 0.1667, 0.1667, 0.3397], ["H", 0.3333, 0.5, 0.3397], ["H", 0.5, 0.8333, 0.3397], ["H", 0.6667, 0.6667, 0.3397], ["H", 0.6667, 0.1667, 0.3397], ["H", 0.8333, 0.5, 0.3397], ["H", 0.0, 0.8333, 0.3397], ["H", 1.0, 0.3333, 0.3397], ["Ga", 0.0014, 0.4991, 0.9995], ["Ga", 0.1708, 0.8309, 0.0008], ["Ga", 0.0065, 0.0056, 0.0013], ["Ga", 0.1647, 0.3287, 0.0014], ["Ga", 0.3368, 0.6687, 0.9995], ["Ga", 0.3309, 0.1703, 0.9998], ["Ga", 0.5056, 0.4977, 0.0003], ["Ga", 0.6755, 0.8331, 0.9998], ["Ga", 0.4933, 0.9922, 0.9995], ["Ga", 0.6683, 0.3314, 0.0007], ["Ga", 0.8326, 0.667, 0.9999], ["Ga", 0.8305, 0.1628, 0.9979], ["N", 0.1686, 0.6629, 0.0145], ["N", 0.3328, 0.0029, 0.0133], ["N", 0.1688, 0.1682, 0.0162], ["N", 0.3371, 0.5, 0.0117], ["N", 0.5052, 0.8316, 0.0132], ["N", 0.502, 0.3309, 0.0138], ["N", 0.6676, 0.6634, 0.0144], ["N", 0.8379, 0.0036, 0.014], ["N", 0.6626, 0.1616, 0.0121], ["N", 0.8352, 0.5006, 0.0136], ["N", 0.0012, 0.8322, 0.0119], ["N", 0.9963, 0.3299, 0.013], ["Ga", 0.1668, 0.6656, 0.0553], ["Ga", 0.3336, 0.0011, 0.0549], ["Ga", 0.1671, 0.1669, 0.0563], ["Ga", 0.3341, 0.5004, 0.0546], ["Ga", 0.5009, 0.833, 0.0548], ["Ga", 0.5, 0.3327, 0.0552], ["Ga", 0.6669, 0.6665, 0.0554], ["Ga", 0.834, 0.0012, 0.055], ["Ga", 0.6664, 0.1658, 0.0545], ["Ga", 0.834, 0.5003, 0.055], ["Ga", 0.0, 0.8331, 0.0547], ["Ga", 0.9988, 0.3325, 0.0546], ["N", 0.0, 0.5, 0.0687], ["N", 0.1667, 0.8333, 0.0687], ["N", 0.0, 0.0, 0.0687], ["N", 0.1667, 0.3333, 0.0687], ["N", 0.3333, 0.6667, 0.0687], ["N", 0.3333, 0.1667, 0.0687], ["N", 0.5, 0.5, 0.0687], ["N", 0.6667, 0.8333, 0.0687], ["N", 0.5, 0.0, 0.0687], ["N", 0.6667, 0.3333, 0.0687], ["N", 0.8333, 0.6667, 0.0687], ["N", 0.8333, 0.1667, 0.0687], ["Ga", 0.0, 0.5, 0.1102], ["Ga", 0.1667, 0.8333, 0.1102], ["Ga", 0.0, 0.0, 0.1102], ["Ga", 0.1667, 0.3333, 0.1102], ["Ga", 0.3333, 0.6667, 0.1102], ["Ga", 0.3333, 0.1667, 0.1102], ["Ga", 0.5, 0.5, 0.1102], ["Ga", 0.6667, 0.8333, 0.1102], ["Ga", 0.5, 0.0, 0.1102], ["Ga", 0.6667, 0.3333, 0.1102], ["Ga", 0.8333, 0.6667, 0.1102], ["Ga", 0.8333, 0.1667, 0.1102], ["N", 0.1667, 0.6667, 0.1238], ["N", 0.3333, 1.0, 0.1238], ["N", 0.1667, 0.1667, 0.1238], ["N", 0.3333, 0.5, 0.1238], ["N", 0.5, 0.8333, 0.1238], ["N", 0.5, 0.3333, 0.1238], ["N", 0.6667, 0.6667, 0.1238], ["N", 0.8333, 1.0, 0.1238], ["N", 0.6667, 0.1667, 0.1238], ["N", 0.8333, 0.5, 0.1238], ["N", 0.0, 0.8333, 0.1238], ["N", 1.0, 0.3333, 0.1238], ["Ga", 0.1667, 0.6667, 0.1653], ["Ga", 0.3333, 1.0, 0.1653], ["Ga", 0.1667, 0.1667, 0.1653], ["Ga", 0.3333, 0.5, 0.1653], ["Ga", 0.5, 0.8333, 0.1653], ["Ga", 0.5, 0.3333, 0.1653], ["Ga", 0.6667, 0.6667, 0.1653], ["Ga", 0.8333, 1.0, 0.1653], ["Ga", 0.6667, 0.1667, 0.1653], ["Ga", 0.8333, 0.5, 0.1653], ["Ga", 0.0, 0.8333, 0.1653], ["Ga", 1.0, 0.3333, 0.1653], ["N", 0.0, 0.5, 0.1789], ["N", 0.1667, 0.8333, 0.1789], ["N", 0.0, 0.0, 0.1789], ["N", 0.1667, 0.3333, 0.1789], ["N", 0.3333, 0.6667, 0.1789], ["N", 0.3333, 0.1667, 0.1789], ["N", 0.5, 0.5, 0.1789], ["N", 0.6667, 0.8333, 0.1789], ["N", 0.5, 0.0, 0.1789], ["N", 0.6667, 0.3333, 0.1789], ["N", 0.8333, 0.6667, 0.1789], ["N", 0.8333, 0.1667, 0.1789], ["Ga", 0.0, 0.5, 0.2204], ["Ga", 0.1667, 0.8333, 0.2204], ["Ga", 0.0, 0.0, 0.2204], ["Ga", 0.1667, 0.3333, 0.2204], ["Ga", 0.3333, 0.6667, 0.2204], ["Ga", 0.3333, 0.1667, 0.2204], ["Ga", 0.5, 0.5, 0.2204], ["Ga", 0.6667, 0.8333, 0.2204], ["Ga", 0.5, 0.0, 0.2204], ["Ga", 0.6667, 0.3333, 0.2204], ["Ga", 0.8333, 0.6667, 0.2204], ["Ga", 0.8333, 0.1667, 0.2204], ["N", 0.1667, 0.6667, 0.234], ["N", 0.3333, 1.0, 0.234], ["N", 0.1667, 0.1667, 0.234], ["N", 0.3333, 0.5, 0.234], ["N", 0.5, 0.8333, 0.234], ["N", 0.5, 0.3333, 0.234], ["N", 0.6667, 0.6667, 0.234], ["N", 0.8333, 1.0, 0.234], ["N", 0.6667, 0.1667, 0.234], ["N", 0.8333, 0.5, 0.234], ["N", 0.0, 0.8333, 0.234], ["N", 1.0, 0.3333, 0.234], ["H", 0.3333, 1.0, 0.2556], ["H", 0.1667, 0.1667, 0.2556], ["H", 0.3333, 0.5, 0.2556], ["H", 0.5, 0.8333, 0.2556], ["H", 0.6667, 0.6667, 0.2556], ["H", 0.6667, 0.1667, 0.2556], ["H", 0.8333, 0.5, 0.2556], ["H", 0.0, 0.8333, 0.2556], ["H", 1.0, 0.3333, 0.2556], ["O", 0.7729, 0.4352, 0.6976], ["O", 0.2813, 0.9975, 0.8969], ["Mg", 0.2576, 0.5482, 0.8712], ["O", 0.3638, 0.6603, 0.6343], ["B", 0.9122, 0.8516, 0.7478], ["B", 0.0024, 0.4805, 0.897], ["B", 0.4295, 0.774, 0.712], ["Mg", 0.5634, 0.0374, 0.822], ["O", 0.7798, 0.0326, 0.6901], ["O", 0.087, 0.7985, 0.9125], ["O", 0.4305, 0.824, 0.685], ["Mg", 0.3915, 0.3752, 0.9336], ["O", 0.8296, 0.5362, 0.743], ["O", 0.5715, 0.1012, 0.8637], ["O", 0.7226, 0.2377, 0.8132], ["B", 0.7767, 0.0472, 0.7761], ["O", 0.4463, 0.6168, 0.7839], ["Mg", 0.4296, 0.7123, 0.9148], ["O", 0.1561, 0.5255, 0.6727], ["Mg", 0.7707, 0.9383, 0.8824], ["Mg", 0.0407, 0.0878, 0.8139], ["B", 0.6891, 0.2883, 0.6977], ["O", 0.0064, 0.2894, 0.6585], ["O", 0.6853, 0.2152, 0.6733], ["Mg", 0.1539, 0.4822, 0.715], ["O", 0.5523, 0.8426, 0.7284], ["O", 0.4829, 0.3218, 0.905], ["O", 0.1054, 0.2914, 0.7179], ["Mg", 0.6135, 0.0128, 0.9355], ["O", 0.8088, 0.6215, 0.9579], ["O", 0.8756, 0.0391, 0.7914], ["O", 0.9234, 0.8532, 0.6544], ["O", 0.1599, 0.3153, 0.962], ["O", 0.4499, 0.9424, 0.9612], ["Mg", 0.7283, 0.5934, 0.7158], ["O", 0.0482, 0.0553, 0.9632], ["Mg", 0.146, 0.3104, 0.9], ["B", 0.0659, 0.2356, 0.6409], ["Mg", 0.4853, 0.6387, 0.7439], ["O", 0.3066, 0.2114, 0.963], ["O", 0.6087, 0.5739, 0.9015], ["O", 0.8068, 0.6257, 0.6337], ["O", 0.6831, 0.6902, 0.7953], ["Mg", 0.1248, 0.8501, 0.7954], ["B", 0.5732, 0.4411, 0.8916], ["Mg", 0.1674, 0.4845, 0.9443], ["Mg", 0.0758, 0.6104, 0.8302], ["O", 0.9249, 0.9183, 0.8368], ["O", 0.4036, 0.0575, 0.8088], ["B", 0.8601, 0.4648, 0.7241], ["O", 0.7915, 0.0909, 0.748], ["Mg", 0.832, 0.3219, 0.9354], ["Mg", 0.7522, 0.8712, 0.8134], ["B", 0.5085, 0.7891, 0.851], ["O", 0.0084, 0.7538, 0.8297], ["Mg", 0.8694, 0.0112, 0.9455], ["O", 0.3236, 0.1599, 0.7192], ["Mg", 0.5864, 0.033, 0.747], ["O", 0.4337, 0.5467, 0.6871], ["O", 0.1679, 0.0745, 0.6824], ["O", 0.305, 0.4981, 0.9148], ["B", 0.052, 0.4355, 0.6552], ["B", 0.3945, 0.073, 0.6476], ["B", 0.7172, 0.2453, 0.6445], ["O", 0.6439, 0.9876, 0.7871], ["Mg", 0.604, 0.9957, 0.668], ["O", 0.3178, 0.1177, 0.6321], ["O", 0.9703, 0.9753, 0.7338], ["O", 0.5027, 0.5135, 0.6335], ["O", 0.0183, 0.3788, 0.9112], ["B", 0.1533, 0.377, 0.836], ["O", 0.6856, 0.1708, 0.9086], ["Mg", 0.1351, 0.1394, 0.7206], ["Mg", 0.9056, 0.2156, 0.7157], ["B", 0.6828, 0.4919, 0.9583], ["O", 0.002, 0.4929, 0.9603], ["O", 0.8904, 0.4943, 0.9065], ["O", 0.8878, 0.4367, 0.8373], ["O", 0.1899, 0.0482, 0.8096], ["O", 0.1926, 0.3286, 0.6293], ["Mg", 0.8773, 0.2456, 0.836], ["Mg", 0.1241, 0.9559, 0.6509], ["O", 0.3131, 0.8161, 0.9204], ["O", 0.722, 0.6632, 0.6759], ["O", 0.1718, 0.1833, 0.9222], ["O", 0.8321, 0.7077, 0.8628], ["Mg", 0.4939, 0.2659, 0.7395], ["O", 0.5033, 0.5321, 0.8259], ["Mg", 0.5548, 0.6885, 0.6569], ["Mg", 0.8482, 0.9805, 0.6581], ["Mg", 0.8356, 0.5352, 0.8683], ["O", 0.7664, 0.168, 0.6321], ["Mg", 0.6303, 0.63, 0.8591], ["O", 0.6866, 0.3694, 0.9604], ["O", 0.7289, 0.4591, 0.8064], ["O", 0.4788, 0.025, 0.636], ["B", 0.2288, 0.8698, 0.9089], ["O", 0.5587, 0.496, 0.9608], ["O", 0.4669, 0.2676, 0.7825], ["Mg", 0.6306, 0.4637, 0.6534], ["O", 0.7372, 0.8371, 0.9644], ["O", 0.5045, 0.3725, 0.6847], ["Mg", 0.2648, 0.7288, 0.658], ["O", 0.3251, 0.6565, 0.7244], ["O", 0.4315, 0.7098, 0.8731], ["O", 0.9988, 0.4793, 0.6346], ["O", 0.649, 0.8211, 0.8504], ["O", 0.0518, 0.2677, 0.8211], ["B", 0.3156, 0.103, 0.8223], ["O", 0.9505, 0.4179, 0.7232], ["O", 0.8918, 0.9248, 0.9108], ["Mg", 0.3259, 0.677, 0.8027], ["O", 0.383, 0.0709, 0.6767], ["O", 0.2022, 0.5156, 0.8289], ["O", 0.1885, 0.8057, 0.963], ["Mg", 0.9955, 0.6503, 0.94], ["Mg", 0.3172, 0.4778, 0.6535], ["B", 0.5423, 0.6105, 0.8016], ["O", 0.6263, 0.4341, 0.8652], ["O", 0.1773, 0.8218, 0.6367], ["O", 0.002, 0.0983, 0.6324], ["O", 0.635, 0.2176, 0.7216], ["B", 0.4801, 0.4625, 0.6992], ["O", 0.088, 0.5635, 0.8761], ["Mg", 0.7653, 0.9249, 0.7238], ["O", 0.1946, 0.353, 0.8617], ["O", 0.1782, 0.7114, 0.7965], ["O", 0.4574, 0.8283, 0.8291], ["B", 0.6831, 0.1328, 0.8807], ["B", 0.44, 0.1329, 0.7825], ["B", 0.9264, 0.7961, 0.8432], ["O", 0.8006, 0.1421, 0.9584], ["O", 0.7959, 0.1229, 0.8691], ["O", 0.6249, 0.8632, 0.9151], ["B", 0.3158, 0.8153, 0.9523], ["O", 0.676, 0.331, 0.6322], ["O", 0.9674, 0.8119, 0.7692], ["Mg", 0.7176, 0.7449, 0.9276], ["Mg", 0.0897, 0.981, 0.9106], ["B", 0.824, 0.7181, 0.6551], ["O", 0.3247, 0.6839, 0.9595], ["Mg", 0.8095, 0.6221, 0.78], ["B", 0.1693, 0.1858, 0.9531], ["O", 0.7722, 0.7583, 0.7385], ["O", 0.6696, 0.866, 0.6374], ["Mg", 0.528, 0.3675, 0.8222], ["O", 0.3731, 0.1979, 0.8431], ["Mg", 0.4411, 0.1598, 0.8799], ["B", 0.7759, 0.3775, 0.8175], ["O", 0.5232, 0.4886, 0.7279], ["O", 0.4441, 0.0681, 0.7591], ["B", 0.2964, 0.108, 0.6928]]}, "structure_after_r2scan": {"lattice_angstrom": [[9.567, 5.524, 0.0], [-9.567, 5.524, 0.0], [0.0, 0.0, 47.131]], "sites_fractional": [["Ga", 0.0009, 0.4972, 0.5962], ["Ga", 0.17, 0.8285, 0.598], ["Ga", 0.9999, 0.0123, 0.5944], ["Ga", 0.1731, 0.3354, 0.5903], ["Ga", 0.3383, 0.6662, 0.5962], ["Ga", 0.334, 0.1618, 0.5942], ["Ga", 0.5013, 0.5036, 0.5956], ["Ga", 0.6658, 0.8378, 0.5982], ["Ga", 0.4966, 0.0024, 0.5958], ["Ga", 0.6686, 0.3354, 0.5929], ["Ga", 0.8338, 0.6667, 0.5957], ["Ga", 0.8243, 0.1676, 0.5948], ["N", 0.1678, 0.6633, 0.5827], ["N", 0.3301, 0.994, 0.5809], ["N", 0.1705, 0.1657, 0.5802], ["N", 0.3374, 0.5032, 0.5801], ["N", 0.5016, 0.8379, 0.5828], ["N", 0.4993, 0.3339, 0.5821], ["N", 0.6695, 0.6728, 0.5824], ["N", 0.8299, 0.0027, 0.5822], ["N", 0.6603, 0.1661, 0.58], ["N", 0.8378, 0.5026, 0.5815], ["N", 0.0027, 0.8396, 0.5848], ["N", 0.9982, 0.3293, 0.5818], ["Ga", 0.1672, 0.6665, 0.541], ["Ga", 0.333, 0.9984, 0.5402], ["Ga", 0.1674, 0.1657, 0.5392], ["Ga", 0.3351, 0.5019, 0.5394], ["Ga", 0.5006, 0.8343, 0.5411], ["Ga", 0.4996, 0.3337, 0.5403], ["Ga", 0.6671, 0.6683, 0.5409], ["Ga", 0.8318, 0.9996, 0.5405], ["Ga", 0.665, 0.1658, 0.5395], ["Ga", 0.8346, 0.5008, 0.5401], ["Ga", 0.0011, 0.8342, 0.5414], ["Ga", 0.9987, 0.3329, 0.5401], ["N", 0.0, 0.5, 0.5266], ["N", 0.1667, 0.8333, 0.5266], ["N", 0.0, 0.0, 0.5266], ["N", 0.1667, 0.3333, 0.5266], ["N", 0.3333, 0.6667, 0.5266], ["N", 0.3333, 0.1667, 0.5266], ["N", 0.5, 0.5, 0.5266], ["N", 0.6667, 0.8333, 0.5266], ["N", 0.5, 0.0, 0.5266], ["N", 0.6667, 0.3333, 0.5266], ["N", 0.8333, 0.6667, 0.5266], ["N", 0.8333, 0.1667, 0.5266], ["Ga", 0.0, 0.5, 0.4851], ["Ga", 0.1667, 0.8333, 0.4851], ["Ga", 0.0, 0.0, 0.4851], ["Ga", 0.1667, 0.3333, 0.4851], ["Ga", 0.3333, 0.6667, 0.4851], ["Ga", 0.3333, 0.1667, 0.4851], ["Ga", 0.5, 0.5, 0.4851], ["Ga", 0.6667, 0.8333, 0.4851], ["Ga", 0.5, 0.0, 0.4851], ["Ga", 0.6667, 0.3333, 0.4851], ["Ga", 0.8333, 0.6667, 0.4851], ["Ga", 0.8333, 0.1667, 0.4851], ["N", 0.1667, 0.6667, 0.4715], ["N", 0.3333, 1.0, 0.4715], ["N", 0.1667, 0.1667, 0.4715], ["N", 0.3333, 0.5, 0.4715], ["N", 0.5, 0.8333, 0.4715], ["N", 0.5, 0.3333, 0.4715], ["N", 0.6667, 0.6667, 0.4715], ["N", 0.8333, 1.0, 0.4715], ["N", 0.6667, 0.1667, 0.4715], ["N", 0.8333, 0.5, 0.4715], ["N", 0.0, 0.8333, 0.4715], ["N", 1.0, 0.3333, 0.4715], ["Ga", 0.1667, 0.6667, 0.43], ["Ga", 0.3333, 1.0, 0.43], ["Ga", 0.1667, 0.1667, 0.43], ["Ga", 0.3333, 0.5, 0.43], ["Ga", 0.5, 0.8333, 0.43], ["Ga", 0.5, 0.3333, 0.43], ["Ga", 0.6667, 0.6667, 0.43], ["Ga", 0.8333, 1.0, 0.43], ["Ga", 0.6667, 0.1667, 0.43], ["Ga", 0.8333, 0.5, 0.43], ["Ga", 0.0, 0.8333, 0.43], ["Ga", 1.0, 0.3333, 0.43], ["N", 0.0, 0.5, 0.4164], ["N", 0.1667, 0.8333, 0.4164], ["N", 0.0, 0.0, 0.4164], ["N", 0.1667, 0.3333, 0.4164], ["N", 0.3333, 0.6667, 0.4164], ["N", 0.3333, 0.1667, 0.4164], ["N", 0.5, 0.5, 0.4164], ["N", 0.6667, 0.8333, 0.4164], ["N", 0.5, 0.0, 0.4164], ["N", 0.6667, 0.3333, 0.4164], ["N", 0.8333, 0.6667, 0.4164], ["N", 0.8333, 0.1667, 0.4164], ["Ga", 0.0, 0.5, 0.3749], ["Ga", 0.1667, 0.8333, 0.3749], ["Ga", 0.0, 0.0, 0.3749], ["Ga", 0.1667, 0.3333, 0.3749], ["Ga", 0.3333, 0.6667, 0.3749], ["Ga", 0.3333, 0.1667, 0.3749], ["Ga", 0.5, 0.5, 0.3749], ["Ga", 0.6667, 0.8333, 0.3749], ["Ga", 0.5, 0.0, 0.3749], ["Ga", 0.6667, 0.3333, 0.3749], ["Ga", 0.8333, 0.6667, 0.3749], ["Ga", 0.8333, 0.1667, 0.3749], ["N", 0.1667, 0.6667, 0.3613], ["N", 0.3333, 1.0, 0.3613], ["N", 0.1667, 0.1667, 0.3613], ["N", 0.3333, 0.5, 0.3613], ["N", 0.5, 0.8333, 0.3613], ["N", 0.5, 0.3333, 0.3613], ["N", 0.6667, 0.6667, 0.3613], ["N", 0.8333, 1.0, 0.3613], ["N", 0.6667, 0.1667, 0.3613], ["N", 0.8333, 0.5, 0.3613], ["N", 0.0, 0.8333, 0.3613], ["N", 1.0, 0.3333, 0.3613], ["H", 0.3333, 1.0, 0.3397], ["H", 0.1667, 0.1667, 0.3397], ["H", 0.3333, 0.5, 0.3397], ["H", 0.5, 0.8333, 0.3397], ["H", 0.6667, 0.6667, 0.3397], ["H", 0.6667, 0.1667, 0.3397], ["H", 0.8333, 0.5, 0.3397], ["H", 0.0, 0.8333, 0.3397], ["H", 1.0, 0.3333, 0.3397], ["Ga", 0.9998, 0.5, 0.9996], ["Ga", 0.1696, 0.8311, 0.0007], ["Ga", 0.0055, 0.006, 0.0013], ["Ga", 0.1633, 0.3291, 0.0015], ["Ga", 0.3351, 0.6686, 0.9995], ["Ga", 0.3302, 0.1713, 0.9998], ["Ga", 0.5036, 0.4981, 0.0007], ["Ga", 0.6741, 0.8338, 0.9993], ["Ga", 0.4916, 0.9919, 0.9989], ["Ga", 0.6666, 0.332, 0.0006], ["Ga", 0.8309, 0.6668, 0.9999], ["Ga", 0.8288, 0.1633, 0.9979], ["N", 0.1676, 0.6635, 0.0146], ["N", 0.332, 0.0032, 0.0131], ["N", 0.1679, 0.1688, 0.0163], ["N", 0.3356, 0.5002, 0.0121], ["N", 0.504, 0.8321, 0.0131], ["N", 0.5008, 0.3314, 0.014], ["N", 0.6669, 0.6648, 0.0143], ["N", 0.8368, 0.0038, 0.0139], ["N", 0.6609, 0.1621, 0.012], ["N", 0.8336, 0.5009, 0.0137], ["N", 1.0, 0.8323, 0.0119], ["N", 0.9952, 0.3306, 0.0131], ["Ga", 0.1666, 0.6656, 0.0553], ["Ga", 0.3336, 0.0011, 0.0547], ["Ga", 0.1671, 0.167, 0.0562], ["Ga", 0.3339, 0.5005, 0.0545], ["Ga", 0.5009, 0.8331, 0.0546], ["Ga", 0.4998, 0.3327, 0.0552], ["Ga", 0.6669, 0.6668, 0.0552], ["Ga", 0.8338, 0.0012, 0.0548], ["Ga", 0.6659, 0.1657, 0.0543], ["Ga", 0.8339, 0.5004, 0.0549], ["Ga", 0.9998, 0.833, 0.0546], ["Ga", 0.9986, 0.3326, 0.0546], ["N", 0.0, 0.5, 0.0687], ["N", 0.1667, 0.8333, 0.0687], ["N", 0.0, 0.0, 0.0687], ["N", 0.1667, 0.3333, 0.0687], ["N", 0.3333, 0.6667, 0.0687], ["N", 0.3333, 0.1667, 0.0687], ["N", 0.5, 0.5, 0.0687], ["N", 0.6667, 0.8333, 0.0687], ["N", 0.5, 0.0, 0.0687], ["N", 0.6667, 0.3333, 0.0687], ["N", 0.8333, 0.6667, 0.0687], ["N", 0.8333, 0.1667, 0.0687], ["Ga", 0.0, 0.5, 0.1102], ["Ga", 0.1667, 0.8333, 0.1102], ["Ga", 0.0, 0.0, 0.1102], ["Ga", 0.1667, 0.3333, 0.1102], ["Ga", 0.3333, 0.6667, 0.1102], ["Ga", 0.3333, 0.1667, 0.1102], ["Ga", 0.5, 0.5, 0.1102], ["Ga", 0.6667, 0.8333, 0.1102], ["Ga", 0.5, 0.0, 0.1102], ["Ga", 0.6667, 0.3333, 0.1102], ["Ga", 0.8333, 0.6667, 0.1102], ["Ga", 0.8333, 0.1667, 0.1102], ["N", 0.1667, 0.6667, 0.1238], ["N", 0.3333, 1.0, 0.1238], ["N", 0.1667, 0.1667, 0.1238], ["N", 0.3333, 0.5, 0.1238], ["N", 0.5, 0.8333, 0.1238], ["N", 0.5, 0.3333, 0.1238], ["N", 0.6667, 0.6667, 0.1238], ["N", 0.8333, 1.0, 0.1238], ["N", 0.6667, 0.1667, 0.1238], ["N", 0.8333, 0.5, 0.1238], ["N", 0.0, 0.8333, 0.1238], ["N", 1.0, 0.3333, 0.1238], ["Ga", 0.1667, 0.6667, 0.1653], ["Ga", 0.3333, 1.0, 0.1653], ["Ga", 0.1667, 0.1667, 0.1653], ["Ga", 0.3333, 0.5, 0.1653], ["Ga", 0.5, 0.8333, 0.1653], ["Ga", 0.5, 0.3333, 0.1653], ["Ga", 0.6667, 0.6667, 0.1653], ["Ga", 0.8333, 1.0, 0.1653], ["Ga", 0.6667, 0.1667, 0.1653], ["Ga", 0.8333, 0.5, 0.1653], ["Ga", 0.0, 0.8333, 0.1653], ["Ga", 1.0, 0.3333, 0.1653], ["N", 0.0, 0.5, 0.1789], ["N", 0.1667, 0.8333, 0.1789], ["N", 0.0, 0.0, 0.1789], ["N", 0.1667, 0.3333, 0.1789], ["N", 0.3333, 0.6667, 0.1789], ["N", 0.3333, 0.1667, 0.1789], ["N", 0.5, 0.5, 0.1789], ["N", 0.6667, 0.8333, 0.1789], ["N", 0.5, 0.0, 0.1789], ["N", 0.6667, 0.3333, 0.1789], ["N", 0.8333, 0.6667, 0.1789], ["N", 0.8333, 0.1667, 0.1789], ["Ga", 0.0, 0.5, 0.2204], ["Ga", 0.1667, 0.8333, 0.2204], ["Ga", 0.0, 0.0, 0.2204], ["Ga", 0.1667, 0.3333, 0.2204], ["Ga", 0.3333, 0.6667, 0.2204], ["Ga", 0.3333, 0.1667, 0.2204], ["Ga", 0.5, 0.5, 0.2204], ["Ga", 0.6667, 0.8333, 0.2204], ["Ga", 0.5, 0.0, 0.2204], ["Ga", 0.6667, 0.3333, 0.2204], ["Ga", 0.8333, 0.6667, 0.2204], ["Ga", 0.8333, 0.1667, 0.2204], ["N", 0.1667, 0.6667, 0.234], ["N", 0.3333, 1.0, 0.234], ["N", 0.1667, 0.1667, 0.234], ["N", 0.3333, 0.5, 0.234], ["N", 0.5, 0.8333, 0.234], ["N", 0.5, 0.3333, 0.234], ["N", 0.6667, 0.6667, 0.234], ["N", 0.8333, 1.0, 0.234], ["N", 0.6667, 0.1667, 0.234], ["N", 0.8333, 0.5, 0.234], ["N", 0.0, 0.8333, 0.234], ["N", 1.0, 0.3333, 0.234], ["H", 0.3333, 1.0, 0.2556], ["H", 0.1667, 0.1667, 0.2556], ["H", 0.3333, 0.5, 0.2556], ["H", 0.5, 0.8333, 0.2556], ["H", 0.6667, 0.6667, 0.2556], ["H", 0.6667, 0.1667, 0.2556], ["H", 0.8333, 0.5, 0.2556], ["H", 0.0, 0.8333, 0.2556], ["H", 1.0, 0.3333, 0.2556], ["O", 0.7743, 0.4305, 0.6979], ["O", 0.2799, 0.9955, 0.8985], ["Mg", 0.2475, 0.5356, 0.8714], ["O", 0.3622, 0.6559, 0.6343], ["B", 0.9077, 0.8445, 0.75], ["B", 0.9916, 0.4803, 0.897], ["B", 0.436, 0.7704, 0.7122], ["Mg", 0.5531, 0.0322, 0.8225], ["O", 0.7841, 0.0292, 0.6906], ["O", 0.081, 0.7965, 0.9127], ["O", 0.443, 0.8159, 0.6843], ["Mg", 0.3879, 0.3775, 0.9327], ["O", 0.8237, 0.5286, 0.7436], ["O", 0.5672, 0.0954, 0.864], ["O", 0.7079, 0.2387, 0.8139], ["B", 0.7841, 0.0436, 0.7765], ["O", 0.4192, 0.6102, 0.785], ["Mg", 0.4236, 0.706, 0.9134], ["O", 0.1557, 0.5225, 0.6731], ["Mg", 0.7799, 0.9351, 0.8786], ["Mg", 0.0305, 0.0874, 0.817], ["B", 0.689, 0.2843, 0.698], ["O", 0.0071, 0.2864, 0.6587], ["O", 0.685, 0.2112, 0.6734], ["Mg", 0.1573, 0.4784, 0.7154], ["O", 0.5558, 0.8415, 0.7295], ["O", 0.4813, 0.3168, 0.9058], ["O", 0.1074, 0.2864, 0.7184], ["Mg", 0.6095, 0.0045, 0.9349], ["O", 0.8039, 0.6222, 0.9584], ["O", 0.8824, 0.0246, 0.7893], ["O", 0.9265, 0.8482, 0.655], ["O", 0.1574, 0.316, 0.9622], ["O", 0.4465, 0.9379, 0.9608], ["Mg", 0.7255, 0.5881, 0.7159], ["O", 0.0466, 0.0559, 0.9634], ["Mg", 0.1253, 0.3003, 0.9005], ["B", 0.0652, 0.2317, 0.641], ["Mg", 0.4885, 0.6396, 0.7466], ["O", 0.305, 0.2122, 0.9631], ["O", 0.5849, 0.5651, 0.9047], ["O", 0.8041, 0.6217, 0.6339], ["O", 0.6566, 0.6823, 0.7934], ["Mg", 0.0928, 0.8398, 0.8022], ["B", 0.5635, 0.4397, 0.8927], ["Mg", 0.1596, 0.4832, 0.944], ["Mg", 0.0599, 0.6029, 0.835], ["O", 0.9066, 0.9244, 0.8411], ["O", 0.3926, 0.057, 0.8106], ["B", 0.8594, 0.4605, 0.7248], ["O", 0.7931, 0.0885, 0.7486], ["Mg", 0.8199, 0.3193, 0.9351], ["Mg", 0.7384, 0.8673, 0.8117], ["B", 0.4944, 0.7858, 0.8497], ["O", 0.974, 0.7426, 0.8389], ["Mg", 0.8702, 0.0174, 0.9453], ["O", 0.3241, 0.1484, 0.7202], ["Mg", 0.5913, 0.034, 0.7483], ["O", 0.4298, 0.5393, 0.6874], ["O", 0.1693, 0.0732, 0.6829], ["O", 0.2903, 0.4926, 0.9136], ["B", 0.0519, 0.4323, 0.6555], ["B", 0.3931, 0.0656, 0.6478], ["B", 0.7156, 0.2417, 0.6447], ["O", 0.6544, 0.9877, 0.7896], ["Mg", 0.6106, 0.9947, 0.6681], ["O", 0.3189, 0.1143, 0.6325], ["O", 0.9725, 0.9656, 0.735], ["O", 0.5014, 0.5108, 0.6339], ["O", 0.0031, 0.3762, 0.9115], ["B", 0.1316, 0.3676, 0.8362], ["O", 0.6757, 0.1655, 0.9093], ["Mg", 0.1351, 0.1323, 0.7216], ["Mg", 0.9092, 0.2142, 0.7171], ["B", 0.6775, 0.4924, 0.9585], ["O", 0.9968, 0.4937, 0.9605], ["O", 0.8816, 0.499, 0.9057], ["O", 0.8688, 0.4349, 0.8397], ["O", 0.1743, 0.0384, 0.8155], ["O", 0.1919, 0.3246, 0.6294], ["Mg", 0.8594, 0.2464, 0.8376], ["Mg", 0.1268, 0.9509, 0.652], ["O", 0.3051, 0.8072, 0.9203], ["O", 0.7212, 0.661, 0.6763], ["O", 0.1704, 0.1853, 0.9225], ["O", 0.7977, 0.7234, 0.8695], ["Mg", 0.4926, 0.2594, 0.7414], ["O", 0.4857, 0.5313, 0.8268], ["Mg", 0.5504, 0.6883, 0.6581], ["Mg", 0.8512, 0.9749, 0.6588], ["Mg", 0.8264, 0.5568, 0.8681], ["O", 0.7656, 0.1647, 0.6322], ["Mg", 0.5911, 0.6294, 0.8625], ["O", 0.683, 0.3705, 0.9606], ["O", 0.7152, 0.461, 0.8078], ["O", 0.4797, 0.0208, 0.6361], ["B", 0.2233, 0.8654, 0.9094], ["O", 0.5529, 0.494, 0.9617], ["O", 0.4506, 0.2661, 0.7843], ["Mg", 0.6275, 0.46, 0.654], ["O", 0.7318, 0.8422, 0.9634], ["O", 0.5056, 0.3692, 0.6858], ["Mg", 0.2687, 0.7265, 0.6588], ["O", 0.3282, 0.656, 0.7245], ["O", 0.4306, 0.6886, 0.871], ["O", 0.998, 0.475, 0.6347], ["O", 0.6359, 0.8307, 0.8476], ["O", 0.0275, 0.2617, 0.8209], ["B", 0.3067, 0.0998, 0.8255], ["O", 0.9527, 0.4168, 0.7241], ["O", 0.8943, 0.9354, 0.911], ["Mg", 0.2985, 0.6699, 0.8038], ["O", 0.3777, 0.0583, 0.6769], ["O", 0.1847, 0.5069, 0.83], ["O", 0.1853, 0.8046, 0.9629], ["Mg", 0.9866, 0.6477, 0.9399], ["Mg", 0.3164, 0.4734, 0.6537], ["B", 0.5178, 0.6048, 0.802], ["O", 0.6171, 0.4455, 0.8658], ["O", 0.181, 0.8191, 0.6369], ["O", 0.0007, 0.0944, 0.6324], ["O", 0.6343, 0.2128, 0.7217], ["B", 0.477, 0.4578, 0.7002], ["O", 0.0851, 0.5634, 0.8772], ["Mg", 0.7686, 0.9213, 0.7244], ["O", 0.1698, 0.3365, 0.8617], ["O", 0.1496, 0.7061, 0.8015], ["O", 0.4297, 0.8227, 0.8304], ["B", 0.6779, 0.1275, 0.8815], ["B", 0.4359, 0.1363, 0.7852], ["B", 0.8987, 0.8003, 0.8497], ["O", 0.7967, 0.1427, 0.9586], ["O", 0.7936, 0.1226, 0.8704], ["O", 0.6182, 0.8579, 0.9129], ["B", 0.3111, 0.8104, 0.9521], ["O", 0.6744, 0.3277, 0.6325], ["O", 0.9511, 0.8037, 0.7732], ["Mg", 0.7154, 0.7521, 0.926], ["Mg", 0.0901, 0.9828, 0.9117], ["B", 0.8231, 0.714, 0.6554], ["O", 0.3191, 0.6795, 0.9598], ["Mg", 0.7862, 0.6128, 0.7794], ["B", 0.1686, 0.1873, 0.9532], ["O", 0.7695, 0.7512, 0.7395], ["O", 0.6726, 0.8626, 0.6376], ["Mg", 0.5162, 0.3701, 0.8246], ["O", 0.3691, 0.1979, 0.8456], ["Mg", 0.44, 0.1548, 0.8815], ["B", 0.7609, 0.378, 0.8189], ["O", 0.5209, 0.4871, 0.7287], ["O", 0.4606, 0.0792, 0.7626], ["B", 0.2959, 0.1008, 0.6935]]}, "definitions": "The barrier for holes is the channel's valence edge less the insulator's, and that for electrons is the insulator's conduction edge less the channel's. By our own rule, the glass's valence edge passes over one filled level for every 20 anions, which in oxides usually puts it 0.2 to 0.7 eV under the highest, and with nitrogen can put it further. Its conduction edge passes over up to as many empty levels that are spread over fewer than ten atoms.", "run_times": ["r²SCAN and HSE06 on the channel's crystal (4 atoms): 11 s on 16 vCPUs (Intel Xeon).", "melt, quench and vibrations of the glass with PET-MAD, 6 runs (132 atoms): 3,853 to 4,611 s each on 4 vCPUs (AMD EPYC).", "r²SCAN relaxation of the glass in the DFT code, 6 runs (132 atoms): 146 to 517 s each on 16 vCPUs (AMD EPYC, Intel Xeon).", "levels of the glass in the DFT code, once with HSE06 and twice with dielectric-dependent PBE0, 6 runs (132 atoms): 343 to 592 s each on 16 vCPUs (Intel Xeon).", "melt and quench of the insulator on the channel with PET-MAD, 10 runs (320 atoms): 1,095 to 2,687 s each on 16 vCPUs (AMD EPYC, Intel Xeon).", "r²SCAN relaxation of the stack in the DFT code, 10 runs (410 atoms): 378 to 1,210 s each on 16 vCPUs (AMD EPYC, Intel Xeon)."]}